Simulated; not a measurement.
{"subject": "2H-MoS₂ with Ta on 2% of the Mo sites (3.7×10²⁰ cm⁻³)", "series": ["Dopants on 2% of the Mo sites of 2H-MoS₂ (3.7×10²⁰ cm⁻³)", "Ta on Mo in 2H-MoS₂"], "host": {"name": "2H-MoS₂", "space_group": "P6_3/mmc", "conventional_vectors_ang": {"a": [3.173, 0.0, 0.0], "b": [-1.587, 2.748, 0.0], "c": [0.0, 0.0, 12.436]}, "about": "Its lattice was relaxed beforehand in our DFT code, with r²SCAN+rVV10. It's the bulk layered crystal, and not a monolayer. Where the cell has several layers, only one holds a dopant.", "conduction_edge_at": "0.53 of the way from Γ to K", "valence_edge_at": "Γ"}, "cell": {"about": "One neutral dopant in a periodic cell with the undoped lattice, so the dopants form an ordered array, all of them substitutional, with no pairs, clusters or compensating defects. It doesn't show whether so much can be dissolved, or how much of it would be active in a real sample. In particular, one neutral dopant can't form a negative DX centre by taking another's electron.", "formula": "Mo49S100Ta", "nearest_dopants_apart_ang": 12.4, "vectors_ang": [[0.0, 0.0, -12.436], [7.933, -13.74, 0.0], [-7.933, -13.74, 0.0]]}, "structure": {"method": "r²SCAN+rVV10 in VASP 6.6.1 (our patched build), on a k-mesh of 3×3×3, through Γ, with our own optimiser. PBEsol first relaxed 6 starts with no symmetry in a cell of 72 atoms: the dopant on its site, with its neighbours moved out or in, with a bond broken in either of two ways, and shaken. r²SCAN+rVV10 then relaxed the lowest few there, each with the symmetry that it nearly had, and the best once more with no symmetry and a bond stretched. The lowest, and up to three others that might be lower at this concentration, were then relaxed in this cell. A form with less symmetry is taken only if it's lower by about 0.03 eV. In r²SCAN+rVV10, a dopant whose valence differs from the replaced atom's began with a moment, and unless one is given lost it, or was lower without it. A hybrid's own relaxation, which wasn't run, might trap a carrier that this leaves free.", "site": "Mo site, beside 6 S", "point_group": "-6m2", "keeps_the_site's_symmetry": true, "dopant's_move_ang": 0.0, "bonds_ang": ["S 2.439", "S 2.439", "S 2.439", "S 2.439", "S 2.439", "S 2.439"], "the_replaced_atom's_bonds_ang": ["S 2.405", "S 2.405", "S 2.405", "S 2.405", "S 2.405", "S 2.405"], "atoms_near_the_dopant_ang": ["Ta 0.000 0.000 0.000", "S 0.000 1.866 1.571", "S 0.000 1.866 -1.570", "S -1.616 -0.933 1.571", "S -1.616 -0.933 -1.570", "S 1.616 -0.933 1.571", "S 1.616 -0.933 -1.570", "Mo -1.598 -2.765 0.000", "Mo 1.596 2.767 0.000", "Mo 1.598 -2.765 0.000", "Mo 3.194 -0.002 0.000", "Mo -1.596 2.767 0.000", "Mo -3.194 -0.002 0.000", "S 0.000 -3.667 1.553", "S 0.000 -3.667 -1.553", "S 3.176 1.833 1.553", "S 3.176 1.833 -1.553", "S -3.176 1.833 1.553", "S -3.176 1.833 -1.553"]}, "lattice_strain": {"method": "r²SCAN+rVV10 in VASP 6.6.1 (our patched build): the doped cell's stress, less the undoped cell's and corrected for the plane waves' cutoff and the forces left on its atoms, over the host's stiffness. This is the strain that would free the cell, to first order, averaged over the dopant's orientations. It includes the free carriers' own effect. The bands below are at the undoped lattice, and the gap's further change is the undoped host's under this strain, in r²SCAN+rVV10.", "known_error": "Against measured lattices, for 17 dopants in Si, Ge, diamond, GaAs, GaSb and two oxides, the median error in the strain over the dopants' density was 0.25 Å³, or 9%, with every sign right, which passed our check. In those oxides, Nb's in SrTiO₃ was 1% too large, and Sn's in In₂O₃ 37% too small. It has no layered host.", "mean_linear_strain_percent": -0.045, "by_axis_percent": {"across c": 0.165, "along c": -0.465}, "linear_strain_over_the_dopants'_density_ang3": -1.22, "gap's_further_change_eV": -0.028}, "bands": {"method": "Each method is a self-consistent run in VASP 6.6.1 (our patched build) on the structure above, with a Gaussian smearing of 0.08 eV and no spin–orbit coupling. Our own script unfolds its orbitals by projecting them on the host's Bloch states. A doped cell's band edge is where most of the weight of the host's edge state has gone, so the dopant's own states may lie in the gap beyond it. Where the dopant splits degenerate states, an edge or valley is the mean of those that fold onto one k-point of the cell. Changes are from the same cell with no dopant, and an edge's own shift is against the mean potential at the cores of the host's atoms beyond the dopant's neighbours. A share on an atom is that of the weight within all the atoms' spheres. Carriers count as free where over half of their orbital (or 35%, if that gives a whole number of them) lies on the host's few states nearest the edge, or nearly all on its nearest dozen, and the edge itself holds some. Two filled orbitals that share one such state evenly count as one. The plane waves reach 330 eV, with the PAW files Mo_sv, S_GW and Ta_pv. The undoped host's Fermi surface for that many carriers comes from fine k-meshes of its primitive cell, in the same method, at 0 K, and gives the rigid bands' values. The unfolded band's shift and slope at one pair of k-points then give the values with the dopant, and those with the same carriers in a uniform background in its place. Those points lie away from the array's Bragg planes, on HSE06's surface for the nearest of 0.5, 1, 2 or 3 carriers in the cell. An ordered array also slows an orbital just by mixing in the host's states that it folds nearby, as a random alloy wouldn't. So the slope is divided by that which the same mixture of up to 14 of the nearest would have in the rigid bands. The Fermi level and the edges keep the array's repulsion between those states, except among nearly level ones, whose mean is taken. The optical mass is ne²/ε₀ωp², with ωp unscreened, so a measured plasma edge lies lower by about √ε∞. It has no enhancement by phonons. None of these functionals has the carriers' dynamical screening, which narrows a real doped crystal's gap, and only the hybrid has part of their exchange. The array folds host states near the valence edge onto each other, and the dopant's self-consistent potential mixes them. The scattering potential is the root-mean-square matrix element between those that first become nearly level, about 0.31 eV from the edge and 0.46 Å⁻¹ apart, times the cell's volume. Where a second band is nearly level at the same wavevector, the mean includes the element with it too, which may be zero by symmetry. In the Born approximation the rate of scattering between them goes as its square. It isn't a mobility, and says nothing of scattering between other states. It's left out where the dopant mixes them strongly with further levels.", "known_error": "The masses missed our check against measured plasma energies: for 10 pairs of host and dopant, HSE06's median error was 32%, and the meta-GGAs' 19 to 34%. In HSE06, Mo in In₂O₃ got no mass, and counts as a miss. P in Ge was within 1%, Sn in In₂O₃ about 10% too light, C in GaAs 45% too heavy, and Nb in SrTiO₃ 65% too light. Two labs' masses for Al in ZnO themselves differ by a factor of 1.8. The rise of the absorption edge, or of the Fermi level over the valence edge, missed our check: for 10 donors in oxides and GaN, HSE06's was always above the measured one, by a median of 0.24 eV, or 82%, and the meta-GGAs' by 0.23 to 0.29 eV. It had the right order in 39 of the 41 pairs of one lab's samples that differ by over 0.05 eV. The gap's narrowing by carriers missed our check: for Si in β-Ga₂O₃ and Zn in GaAs, HSE06 gave only about 12% of that inferred from measurements, and the meta-GGAs about 5%. In our tests on F in ZnO and Al in Si, a cutoff of 620 eV with finer grids moved the meta-GGAs' change of gap, Fermi level and mass by at most 1%. For Al in 54 atoms of Si, a finer k-mesh moved HSE06's by 3%, 1% and under 1%. The array's shape matters. For 147 dopants in two shapes of cell, scaled to one concentration, r²SCAN's change of gap differed by a median of 0.012 eV (28% of it), and for one in ten by over 0.04 eV, or more than its own size. Between two shapes of cell, for 120 donors and acceptors in r²SCAN, the dopant's effect on the Fermi level differed by a median of 0.006 eV (2% of its depth), and for one in ten by over 0.04 eV (9%). Its effect on the mass differed by under 4% of the mass for nine in ten. ", "r²SCAN, a meta-GGA": {"k_mesh": "3×3×3, through Γ", "spin": "It was run without spin.", "outcome": "Each dopant gives 1 free hole to the host's valence band, or 3.7×10²⁰ cm⁻³.", "undoped_gap_eV": 1.03, "gap_change_eV": -0.024, "conduction_edge": {"shift_eV": 0.017, "weight_kept_percent": 98, "on_the_dopant_percent": 0.2}, "valence_edge": {"shift_eV": 0.041, "weight_kept_percent": 97, "on_the_dopant_percent": 1.5}, "next_valleys": [{"band": "conduction", "at": "K", "from_the_edge_when_undoped_eV": 0.064, "change_eV": 0.003}], "free_holes": {"with_the_dopant": {"fermi_level_below_the_valence_edge_eV": 0.223, "fermi_level_below_the_conduction_edge_eV": 1.229, "optical_mass_in_electron_masses": 0.795, "unscreened_plasma_energy_eV": 0.8}, "undoped_in_a_uniform_background": {"gap_change_eV": 0.004, "fermi_level_below_the_valence_edge_eV": 0.24, "optical_mass_in_electron_masses": 0.778, "unscreened_plasma_energy_eV": 0.809}, "undoped_with_rigid_bands": {"fermi_level_below_the_valence_edge_eV": 0.241, "optical_mass_in_electron_masses": 0.776, "optical_mass_by_axis": {"across c": 0.733, "along c": 0.879}, "unscreened_plasma_energy_eV": 0.809, "states_at_the_fermi_level_per_eV_cm3": 2.3e+21}, "rigid_bands'_change_with_spin_orbit_coupling": {"fermi_level's_depth_eV": 0.0, "optical_mass_percent": 0}}, "band_at_the_fermi_surface": {"slope_over_the_undoped_band's": 0.98, "with_only_the_seven_nearest_put_down_to_the_array": 0.96, "with_the_array's_own_slowing": 0.86, "weight_kept_percent": 88, "on_the_dopant_percent": 2.9, "mostly_in_its_shell": "d", "on_the_replaced_atom_when_undoped_percent": 1.4}, "scattering_potential_for_holes_eV_ang3": 110.0}, "TASK, a meta-GGA made for band gaps": {"k_mesh": "3×3×3, through Γ", "spin": "It was run without spin.", "outcome": "Each dopant gives 1 free hole to the host's valence band, or 3.7×10²⁰ cm⁻³.", "undoped_gap_eV": 1.226, "gap_change_eV": -0.032, "conduction_edge": {"shift_eV": 0.015, "weight_kept_percent": 98, "on_the_dopant_percent": 0.2}, "valence_edge": {"shift_eV": 0.047, "weight_kept_percent": 97, "on_the_dopant_percent": 1.6}, "next_valleys": [{"band": "conduction", "at": "K", "from_the_edge_when_undoped_eV": -0.072, "change_eV": 0.009}], "free_holes": {"with_the_dopant": {"fermi_level_below_the_valence_edge_eV": 0.231, "fermi_level_below_the_conduction_edge_eV": 1.425, "optical_mass_in_electron_masses": 0.76, "unscreened_plasma_energy_eV": 0.818}, "undoped_in_a_uniform_background": {"gap_change_eV": 0.003, "fermi_level_below_the_valence_edge_eV": 0.252, "optical_mass_in_electron_masses": 0.744, "unscreened_plasma_energy_eV": 0.827}, "undoped_with_rigid_bands": {"fermi_level_below_the_valence_edge_eV": 0.252, "optical_mass_in_electron_masses": 0.743, "optical_mass_by_axis": {"across c": 0.702, "along c": 0.842}, "unscreened_plasma_energy_eV": 0.827, "states_at_the_fermi_level_per_eV_cm3": 2.2e+21}}, "band_at_the_fermi_surface": {"slope_over_the_undoped_band's": 0.98, "with_only_the_seven_nearest_put_down_to_the_array": 0.96, "with_the_array's_own_slowing": 0.84, "weight_kept_percent": 86, "on_the_dopant_percent": 3.1, "mostly_in_its_shell": "d", "on_the_replaced_atom_when_undoped_percent": 1.4}, "scattering_potential_for_holes_eV_ang3": 120.0, "notes": ["In this method the undoped conduction band has another state 0.07 eV further into the gap than the edge that is followed, and so a narrower gap than is given."]}, "LAK, a meta-GGA made for gaps and bonding": {"k_mesh": "3×3×3, through Γ", "spin": "It was run without spin.", "outcome": "Each dopant gives 1 free hole to the host's valence band, or 3.7×10²⁰ cm⁻³.", "undoped_gap_eV": 1.08, "gap_change_eV": -0.027, "conduction_edge": {"shift_eV": 0.018, "weight_kept_percent": 98, "on_the_dopant_percent": 0.2}, "valence_edge": {"shift_eV": 0.045, "weight_kept_percent": 97, "on_the_dopant_percent": 1.5}, "next_valleys": [{"band": "conduction", "at": "K", "from_the_edge_when_undoped_eV": 0.038, "change_eV": 0.004}], "free_holes": {"with_the_dopant": {"fermi_level_below_the_valence_edge_eV": 0.223, "fermi_level_below_the_conduction_edge_eV": 1.277, "optical_mass_in_electron_masses": 0.792, "unscreened_plasma_energy_eV": 0.801}, "undoped_in_a_uniform_background": {"gap_change_eV": 0.002, "fermi_level_below_the_valence_edge_eV": 0.243, "optical_mass_in_electron_masses": 0.773, "unscreened_plasma_energy_eV": 0.811}, "undoped_with_rigid_bands": {"fermi_level_below_the_valence_edge_eV": 0.243, "optical_mass_in_electron_masses": 0.772, "optical_mass_by_axis": {"across c": 0.735, "along c": 0.859}, "unscreened_plasma_energy_eV": 0.812, "states_at_the_fermi_level_per_eV_cm3": 2.3e+21}}, "band_at_the_fermi_surface": {"slope_over_the_undoped_band's": 0.97, "with_only_the_seven_nearest_put_down_to_the_array": 0.96, "with_the_array's_own_slowing": 0.85, "weight_kept_percent": 87, "on_the_dopant_percent": 3.0, "mostly_in_its_shell": "d", "on_the_replaced_atom_when_undoped_percent": 1.4}, "scattering_potential_for_holes_eV_ang3": 110.0}, "no_result": {"HSE06": "It wasn't run in this cell."}, "agreement": "The methods agree on the number of free carriers. At the undoped lattice the gap narrows in r²SCAN, TASK and LAK. Against the rigid bands', the optical mass changes by no more than 8% in r²SCAN, TASK and LAK."}, "run_times": ["PBEsol relaxation of a doped cell in VASP, 6 runs (72 atoms): 483 to 1,086 s each on 16 vCPUs (AMD EPYC).", "r²SCAN+rVV10 relaxation of a doped cell in VASP, 3 runs (72 to 150 atoms): 1,321 to 3,780 s each on 32 vCPUs (AMD EPYC).", "r²SCAN bands of the doped cell in VASP (150 atoms): 2,424 s on 32 vCPUs (Intel Xeon).", "r²SCAN bands of the undoped cell in VASP (150 atoms): 2,522 s on 32 vCPUs (AMD EPYC).", "r²SCAN bands of the undoped cell with carriers in a uniform background in VASP (150 atoms): 1,957 s on 32 vCPUs (AMD EPYC).", "TASK bands of the doped cell in VASP (150 atoms): 2,078 s on 32 vCPUs (AMD EPYC).", "TASK bands of the undoped cell in VASP (150 atoms): 1,918 s on 32 vCPUs (Intel Xeon).", "TASK bands of the undoped cell with carriers in a uniform background in VASP (150 atoms): 2,152 s on 32 vCPUs (AMD EPYC).", "LAK bands of the doped cell in VASP (150 atoms): 1,399 s on 32 vCPUs (AMD EPYC).", "LAK bands of the undoped cell in VASP (150 atoms): 2,314 s on 32 vCPUs (Intel Xeon).", "LAK bands of the undoped cell with carriers in a uniform background in VASP (150 atoms): 1,443 s on 32 vCPUs (AMD EPYC).", "r²SCAN+rVV10 stress of the doped cell in VASP (150 atoms): 3,753 s on 32 vCPUs (AMD EPYC).", "r²SCAN+rVV10 stress of the undoped cell in VASP (150 atoms): 3,238 s on 32 vCPUs (AMD EPYC)."]}